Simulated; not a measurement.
{"formula": "CuGa3As2Te2", "space_group": "P-4m2", "property": "surface energy and band edges", "of": {"face": "(0 0 1)", "termination": "half a plane of Cu, with Te at 1.48 Å beneath it as cut"}, "method": {"name": "r²SCAN+rVV10 on a slab, with HSE06 for the band edges that are marked so", "program": "dft", "known_error": "In our tests on ten faces, ionisation energies were on average 0.4 eV off in HSE06 and 0.8 in r²SCAN, and up to 1.1 and 1.7 too low (MgO), and seven faces' affinities 0.3 and 0.4 eV off on average, and up to 0.9 and 1.2; the surface energy is untested."}, "notes": ["The cut leaves half of one plane on each side, and a face that ends in a whole plane can have very different values.", "The cut breaks 11.9 Cu–Te (2.53 Å) bonds per nm², for the two new faces together.", "The slab is bare and stoichiometric. A learned potential (PET-OMat) chose its cut and starting positions, from which r²SCAN+rVV10 relaxed it, with its middle held. A reconstruction may have been missed.", "The remaining notes are on the crystal's structure and ground state.", "r²SCAN+rVV10 puts Cu's and Ag's filled d levels too high, so such a compound's gap is typically 0.6 to 1.1 eV too narrow, and can close.", "With spin–orbit coupling a gap in r²SCAN+rVV10 is usually too narrow, so it needn't be nearer the real one than the gap without."], "caution": "Some of these results are doubtful; see the notes after them.", "values": {"surface_energy_J_per_m2": 0.56, "ionisation_energy_eV": 4.49, "electron_affinity_eV": 4.08, "ionisation_energy_hse06_eV": 4.79, "electron_affinity_hse06_eV": 3.86, "gap_at_face_eV": 0.4, "tensile_surface_stress_averaged_over_directions_N_per_m": -0.3, "outer_atoms_move_out_from_slab_middle_A": {"Cu": -1.21}}, "structure": {"cell": {"a": 4.098, "c": 11.733}, "sites": [["Cu", "1a", 0, 0, 0], ["Ga", "1d", 0, 0, 0.5], ["Ga", "2f", 0.5, 0.5, 0.2653], ["As", "2g", 0, 0.5, 0.3822], ["Te", "2g", 0, 0.5, 0.8742]], "relaxed_in": "r²SCAN+rVV10", "starting_structure": "a calculated one, made by putting other elements into a structure from the Materials Project or the Crystallography Open Database and relaxing it with the learned potential PET-OMat", "slab": {"atoms": 32, "thickness_A": 23.5, "surface_cell": {"a": 5.8, "b": 5.8, "gamma": 90.0}}}, "ground_state": {"method": "r²SCAN+rVV10", "program": "dft", "energy_above_hull_meV_per_atom": 16, "magnetic_order": "none"}, "notes_on_the_results": {"notes": ["Relaxing moves Cu atoms by up to 1.2 Å, so the values are of a face that has rearranged, and may no longer end as it was cut.", "The values leave out spin–orbit coupling, which takes the crystal's gap from 0.40 to 0.28 eV, and can move both band edges."]}, "run_times": {"this_property": ["The learned potential PET-OMat, first guess at the structure, which DFT may not use (8 atoms): 8 s on 4 vCPUs (AMD EPYC).", "The learned potential PET-OMat, screening and relaxations of candidate slabs, 4 runs (at most 128 atoms): from 27 s (1 face) to 3.5 min (14 faces) on 16 vCPUs, summing to 5.3 min.", "r²SCAN+rVV10 relaxation in a fixed cell (16 atoms, 16 k-points, cell with vacuum, 5 steps): 25 s on 4 vCPUs (Intel Xeon 6975P-C).", "r²SCAN+rVV10 relaxation in a fixed cell, 6 runs (cell with vacuum): from 43 s (32 atoms, 16 k-points, 5 steps) to 4.0 min (40 atoms, 36 k-points, 6 steps) on 16 vCPUs (AMD EPYC), summing to 11 min.", "r²SCAN+rVV10 single point, 9 runs: from 13 s (16 atoms, 9 k-points, cell with vacuum) to 3.8 min (8 atoms, 1,190 k-points) on 4 vCPUs, summing to 8.3 min.", "r²SCAN+rVV10 single point, 12 runs (cell with vacuum): from 19 s (40 atoms, 3 k-points) to 2.8 min (40 atoms, 70 k-points) on 16 vCPUs (AMD EPYC), summing to 17 min.", "r²SCAN+rVV10 single point with band energies, 2 runs (cell with vacuum): 41 s (32 atoms, 25 k-points, bands at 17 k-points) and 4.1 min (64 atoms, 10 k-points, bands at 18 k-points) on 16 vCPUs (AMD EPYC).", "r²SCAN+rVV10 single point with band energies (8 atoms, 147 k-points, bands at 1 k-point): 10 s on 4 vCPUs (AMD EPYC).", "HSE06 single point with band energies (8 atoms, 147 k-points, bands at 3 k-points): 2.0 min on 16 vCPUs (Intel Xeon).", "HSE06 single point, 4 runs: from 61 s (8 atoms, 147 k-points) to 79 min (40 atoms, 3 k-points, cell with vacuum) on 16 vCPUs, summing to 96 min.", "Together these used 37 vCPU-hours.", "These runs were for 5 cuts of its faces together."]}}